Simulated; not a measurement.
{"formula": "K2AgBi", "space_group": "Cmcm", "property": "dielectric response", "method": {"name": "r²SCAN perturbation theory for the field, and r²SCAN+rVV10 finite displacements for the vibrations, at 0 K", "program": "dft", "known_error": "In our tests against measurements, in r²SCAN, electronic permittivities over 5, in transition metals' compounds, were typically 16% too high (12 crystals), and static ones under 20 in those compounds were 13% off (10, mostly measured at room temperature)."}, "notes": ["In our tests on crystals that have gaps under 1.5 eV and no Pb or Bi, the electronic permittivity was up to 40% off.", "The indices and the reflectance, at normal incidence, hold well below the gap and above the vibrations, and the polarisability is by Clausius and Mossotti's relation. A single permittivity is a mean over directions, and the single index and the reflectance follow from the mean electronic permittivity. The principal indices are listed lowest first, and the birefringence is their spread.", "Tensors have x along a and y in the plane of a and b, and a Born tensor is that of the atom at its site's listed position, with a row for each direction of the field.", "The listed frequencies are harmonic, at Γ and transverse, with each degenerate set given once. Stability away from Γ wasn't calculated.", "The remaining notes are on the crystal's structure and ground state.", "The gap in r²SCAN+rVV10 is typically 20 to 30% too narrow, by our tests.", "With spin–orbit coupling a gap in r²SCAN+rVV10 is usually too narrow, so it needn't be nearer the real one than the gap without."], "caution": "Some of these results are doubtful; see the notes after them.", "values": {"static_permittivity": 11.6, "electronic_permittivity": 7.53, "ionic_permittivity": 4.03, "refractive_index": 2.74, "principal_refractive_indices": [2.342, 2.922, 2.925], "birefringence": 0.583, "reflectance_below_the_gap": 0.217, "electronic_polarisability_Å3_per_formula_unit": 22.7, "static_permittivity_tensor": [[8.27, 0, 0], [0, 14.9, 0], [0, 0, 11.5]], "electronic_permittivity_tensor": [[5.48, 0, 0], [0, 8.56, 0], [0, 0, 8.54]], "born_charges_e": [{"site": "K", "mean": 1.05, "tensor": [[1.1, 0.04, 0], [0.23, 1.1, 0], [0, 0, 0.95]]}, {"site": "Ag", "mean": 0.16, "tensor": [[-0.65, 0, 0], [0, 0.69, -0.66], [0, -1.36, 0.43]]}, {"site": "Bi", "mean": -2.26, "tensor": [[-1.56, 0, 0], [0, -2.88, 0], [0, 0, -2.33]]}], "infrared_active_frequencies_cm-1": [48, 54, 56, 73, 85, 92, 115, 120, 148, 171], "permittivity_that_each_adds": [0.34, 0.11, 0.01, 1.64, 0.74, 0.43, 0.39, 0.0, 0.24, 0.13], "other_optical_frequencies_cm-1": [48, 54, 69, 72, 79, 94, 95, 101, 115, 131, 138], "highest_polar_longitudinal_frequency_cm-1": 175}, "structure": {"cell": {"a": 10.543, "b": 8.387, "c": 6.286}, "sites": [["K", "8g", 0.1732, 0.3486, 0.25], ["Ag", "4a", 0, 0, 0], ["Bi", "4c", 0, 0.7271, 0.25]], "relaxed_in": "r²SCAN+rVV10", "starting_structure": "a measured one from the Crystallography Open Database"}, "ground_state": {"method": "r²SCAN+rVV10", "program": "dft", "energy_above_hull_meV_per_atom": 0, "magnetic_order": "none"}, "notes_on_the_results": {"notes": ["The least direct gap is only 1.44 eV in r²SCAN+rVV10, whose gaps are usually too narrow, and spin–orbit coupling is left out, so the electronic permittivity and the figures that follow from it may be far off.", "Of the 4.03 that the ions add to the mean permittivity, 1.64 comes from the vibration at 73 cm⁻¹ (kinetic energy 79% K and 12% Ag), 0.74 from that at 85 cm⁻¹ (78% K and 13% Bi) and 0.43 from that at 92 cm⁻¹ (93% K). The lowest vibration that adds 0.1 or more is at 48 cm⁻¹ (85% Ag and 13% Bi), and adds 0.34. The polar vibrations' mean frequency, weighted by what each adds and taken over inverse squares, is 76 cm⁻¹.", "The lowest optical vibration's kinetic energy is 85% Ag and 13% Bi, and the highest one's 72% Ag and 25% Bi.", "The structure's symmetry forbids piezoelectricity.", "The remaining notes are on the crystal's structure and ground state.", "The crystal's relaxation began in space group C222_1 with 8 atoms in the primitive cell, and ended within 0.03 Å of the higher symmetry of space group Cmcm."]}, "run_times": {"this_property": ["r²SCAN+rVV10 finite-difference Γ-point phonons with their ground state (8 atoms, 105 k-points): 34 s on 16 vCPUs (AMD EPYC).", "r²SCAN DFPT permittivity and Born charges with their ground state (8 atoms, 105 k-points, further k-points of its own for the field's response): 48 s on 16 vCPUs (AMD EPYC).", "Together these used 22 vCPU-minutes."]}}